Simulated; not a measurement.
{"formula": "Na3TaS4", "space_group": "Fdd2", "property": "Bader charges", "method": {"name": "r²SCAN, with Bader's analysis of the density", "program": "our DFT code", "known_error": "In our tests on over 100 crystals, our DFT code's and VASP's mean charges of an element differed by 0.01 e in the median, and by about 0.3 e at most, in perchlorates, where our DFT code's match a calculation with all the electrons."}, "notes": ["A Bader charge is not an oxidation state: in a salt it's usually smaller, and in an alloy it also counts how the atoms share the space.", "Our own script averages the atoms' charges, and gives any maximum of the density on a bond between two like atoms of a non-metal or metalloid to those atoms.", "The values leave out spin–orbit coupling.", "The remaining notes are on the crystal's structure and ground state.", "The gap in r²SCAN is typically 20 to 30% too narrow, by our tests."], "structure": {"cell": {"a": 27.12, "b": 28.482, "c": 7.916}, "sites": [["Na", "8a", 0, 0, 0], ["Na", "8a", 0, 0, 0.4833], ["Na", "16b", 0.0028, 0.2469, 0.0132], ["Na", "16b", 0.026, 0.377, 0.7275], ["Na", "16b", 0.0937, 0.144, 0.3671], ["Na", "16b", 0.1105, 0.3434, 0.157], ["Na", "16b", 0.1208, 0.4725, 0.2209], ["Ta", "16b", 0.0104, 0.1147, 0.7969], ["Ta", "16b", 0.1232, 0.0069, 0.2922], ["S", "16b", -0.0002, 0.3447, 0.0534], ["S", "16b", 0.0501, 0.1586, 0.9943], ["S", "16b", 0.0545, 0.0488, 0.7444], ["S", "16b", 0.0566, 0.0535, 0.2485], ["S", "16b", 0.0645, 0.4062, 0.4063], ["S", "16b", 0.0754, 0.2868, 0.7427], ["S", "16b", 0.0836, 0.2494, 0.2959], ["S", "16b", 0.0961, 0.436, 0.8879]], "relaxed_in": "r²SCAN", "starting_structure": "a calculated one from the Materials Project"}, "values": {"mean_charges_e": {"Na": 0.87, "Ta": 2.09, "S": -1.18}, "mean_basin_volumes_Å3": {"Na": 9.9, "Ta": 14.5, "S": 36.7}}, "ground_state": {"method": "r²SCAN", "program": "our DFT code", "energy_above_hull_meV_per_atom": 0, "magnetic_order": "none"}, "run_times": {"this_property": ["Our DFT code, r²SCAN single point with Bader charges (64 atoms, 24 k-points): 1.8 min on 16 vCPUs (Intel Xeon)."]}}